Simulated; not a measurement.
{"formula": "Tl4As2O7", "space_group": "P-3m1", "property": "effective masses", "method": {"name": "r²SCAN without spin–orbit coupling or phonons, as the bare bands' conductivity masses, averaged over each edge's carriers at 300 K", "program": "The DFT code and BoltzTraP2 26.3.1", "known_error": "In our tests against HSE06 with spin–orbit coupling, r²SCAN's mean masses were 8% off for the electrons of 12 semiconductors and 13% off for the holes of nine, which were mostly too light."}, "notes": ["A carrier's mass is the harmonic mean over directions.", "The distance to the next band is the least at one k-point, among the states within 0.1 eV of the edge.", "Spin–orbit coupling on its heavy atoms can change the masses markedly.", "Coordinates of k are in the reciprocal axes of the conventional cell.", "The remaining notes are on the crystal's structure and ground state.", "The gap in r²SCAN is typically 20 to 30% too narrow, by our tests.", "With spin–orbit coupling a gap in r²SCAN is usually too narrow, so it needn't be nearer the real one than the gap without."], "values": {"electron_mass_mₑ": 0.46, "electron_masses_by_direction_mₑ": {"in the ab plane": 0.44, "along c": 0.53}, "electron_density_of_states_mass_mₑ": 0.72, "effective_density_of_conduction_states_at_300_K_per_cm3": 1.5e+19, "conduction_bottom_at": "K", "distance_to_the_next_conduction_band_eV": 1.43, "hole_mass_mₑ": 1.4, "hole_masses_by_direction_mₑ": {"in the ab plane": 2.9, "along c": 0.71}, "hole_density_of_states_mass_mₑ": 5.0, "effective_density_of_valence_states_at_300_K_per_cm3": 2.8e+20, "valence_top_at": "near k = (0.07, 0.19, 0.02)", "distance_to_the_next_valence_band_eV": 0.21}, "structure": {"cell": {"a": 5.958, "c": 7.637}, "sites": [["Tl", "2d", "1/3", "2/3", 0.0697], ["Tl", "2d", "1/3", "2/3", 0.5799], ["As", "2c", 0, 0, 0.2319], ["O", "1a", 0, 0, 0], ["O", "6i", 0.1564, 0.8436, 0.29]], "relaxed_in": "r²SCAN", "starting_structure": "a calculated one, made by putting other elements into a structure from the Materials Project or the Crystallography Open Database and relaxing it with the learned potential PET-OMat"}, "ground_state": {"method": "r²SCAN", "program": "dft", "energy_above_hull_meV_per_atom": 16, "magnetic_order": "none"}, "run_times": {"this_property": ["r²SCAN single point with band energies, 2 runs (13 atoms, 36 k-points): 5 s (bands at 1 k-point) and 13 s (bands at 38 k-points) on 4 vCPUs (Intel Xeon).", "r²SCAN single point with band energies, 4 runs (13 atoms, 36 k-points): from 7 s to 14 s (both of those: bands at 320 k-points) on 16 vCPUs, summing to 44 s.", "BoltzTraP2, band interpolation and Boltzmann transport (13 atoms, 3 bands, 454 irreducible k-points): 3 s on 4 vCPUs (AMD EPYC).", "Together these used 13 vCPU-minutes."]}}